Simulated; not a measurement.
{"formula": "MgHfZrAg", "space_group": "P4mm", "property": "relaxed structure and formation energy", "method": {"name": "r²SCAN", "program": "dft", "known_error": "On alloys and other crystals with few anions or none in our tests, it missed measured formation enthalpies by 0.05 eV per atom and volumes by 1.5% on average. Its competing phases and elements may have used any of our builds. Put on one zero, their energies agreed within 0.13 meV per atom in nine of ten, but about one magnetic run in fifty ended in another state."}, "notes": ["A learned potential took the relaxation's first steps, and DFT finished it. No distortion of lower symmetry was looked for, except any that an order of spins or orbitals brings, so the crystal may be unstable against one.", "The values with spin–orbit coupling rest on a further run, with no atom moved. All the others leave it out.", "The hull is built from a list of measured and predicted phases of these elements, in the same method. Most of those were relaxed by a learned potential and then loosely by DFT, which in a few left the potential's cell as it was.", "In our tests the cohesive energies of 22 transition metals missed by 0.4 eV per atom on average, and a compound carries its elements' errors in proportion.", "The states at the Fermi level are averaged over about 0.1 eV.", "Our list of phases has no other structure of this formula, so none was compared."], "structure": {"cell": {"a": 3.197, "c": 8.214}, "sites": [["Mg", "1a", 0, 0, 0], ["Hf", "1a", 0, 0, 0.4485], ["Zr", "1b", 0.5, 0.5, 0.704], ["Ag", "1b", 0.5, 0.5, 0.2102]], "relaxed_in": "r²SCAN", "before_relaxation": {"source": "a calculated one from the Alexandria database", "space_group": "P4mm", "cell": {"a": 3.2, "c": 8.264}, "sites": [["Mg", "1a", 0, 0, 0], ["Hf", "1a", 0, 0, 0.4551], ["Zr", "1b", 0.5, 0.5, 0.709], ["Ag", "1b", 0.5, 0.5, 0.2137]]}}, "values": {"formation_energy_eV_per_atom": -0.104, "energy_above_hull_meV_per_atom": 13, "cohesive_energy_eV_per_atom": 4.26, "band_gap_eV": 0.0, "states_at_fermi_level_per_eV_per_atom": 0.36, "unenhanced_sommerfeld_coefficient_mJ_per_K2_per_mol_of_atoms": 0.85, "density_g_per_cm3": 7.95, "volume_Å3_per_atom": 20.98, "magnetic_order": "none", "formation_energy_with_spin_orbit_eV_per_atom": -0.105, "band_gap_with_spin_orbit_eV": 0.0, "states_at_fermi_level_with_spin_orbit_per_eV_per_atom": 0.36, "dimensions_of_bonding": 3, "is_polar": true, "nearest_neighbours_Å": {"Mg–Ag": 2.84, "Hf–Ag": 2.99, "Hf–Zr": 3.08}, "neighbours": {"Mg": "4 Ag at 2.84 Å, 4 Mg at 3.20 Å and 4 Zr at 3.32 Å", "Hf": "4 Ag at 2.99 Å, 4 Zr at 3.08 Å and 4 Hf at 3.20 Å [cuboctahedron]", "Zr": "4 Hf at 3.08 Å, 4 Zr at 3.20 Å and 4 Mg at 3.32 Å [cuboctahedron]", "Ag": "4 Mg at 2.84 Å, 4 Hf at 2.99 Å and 4 Ag at 3.20 Å [cuboctahedron]"}, "shortest_distances_of_other_pairs_Å": {"Mg–Hf": 3.68}, "lowest_mixture_of_other_formulas": [{"formula": "MgAg", "space_group": "Pm-3m", "share_of_atoms": 0.5, "formation_energy_eV_per_atom": -0.211, "structure_is_from": "the Materials Project"}, {"formula": "HfZr2", "space_group": "P6/mmm", "share_of_atoms": 0.375, "formation_energy_eV_per_atom": -0.03, "structure_is_from": "OQMD"}, {"formula": "Hf", "share_of_atoms": 0.125}], "energy_above_that_mixture_meV_per_atom": 13}, "notes_on_the_results": {"notes": ["The formation energy is relative to hcp Mg, hcp Hf, ω-Zr (lower in r²SCAN than its usual form) and fcc Ag.", "No lower state came from starting with parallel or opposed spins."]}, "run_times": {"relaxation_and_ground_state": ["The learned potential PET-MAD, first guess at the structure, which DFT may not use (4 atoms): 13 s on 4 vCPUs (Intel Xeon).", "r²SCAN single point, 11 runs: from 4 s (4 atoms, 486 k-points, light settings) to 21 s (8 atoms, 256 k-points, spin-polarised, light settings) on 4 vCPUs, summing to 1.9 min.", "r²SCAN relaxation (4 atoms, 432 k-points, 6 steps): 17 s on 4 vCPUs (Intel Xeon).", "r²SCAN relaxation (4 atoms, 2,560 k-points, 6 steps): 23 s on 16 vCPUs (Intel Xeon).", "r²SCAN single point with band energies (4 atoms, 576 k-points, bands at 247 k-points): 12 s on 4 vCPUs (AMD EPYC).", "r²SCAN single point with density of states (4 atoms, 2,000 k-points): 15 s on 4 vCPUs (AMD EPYC).", "r²SCAN+SOC single point with density of states (4 atoms, 2,000 k-points): 21 s on 16 vCPUs (AMD EPYC).", "Together these used 23 vCPU-minutes."]}}